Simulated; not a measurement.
{"formula": "LiReO2F4", "space_group": "P-42_1m", "property": "Seebeck coefficient against doping and temperature", "of": {"carriers": "electrons"}, "method": {"name": "Boltzmann equation at a constant relaxation time, on HSE06's bands with spin–orbit coupling, as our own script fitted them to its levels and r²SCAN's", "program": "The DFT code and BoltzTraP2 26.3.1", "known_error": "In our only tests with gaps over 1 eV in r²SCAN, on three oxides and TiCoSb, whose gaps reach 2.2 eV, it fell short of all 14 measured coefficients, typically by a third. Our checks add no k-points between the lines that a note describes, so a value can occasionally be off by several times what they show, above all where many bands cross near an edge, as in a supercell."}, "notes": ["Each mass is that of one parabolic band with as many electrons and the same conductivity or Seebeck coefficient.", "The values without an axis are for grains of all orientations side by side.", "While one sign of carrier conducts, the coefficient depends on how the relaxation time changes with energy, and not on its length. The second set of values has scattering in proportion to the density of states, which in doped crystals missed measurements by more, nearly always falling short, and sometimes had the wrong sign.", "Doping only moves the Fermi level in the static crystal's bands, which is crude at 10²¹ per cm³. Phonon drag and polarons are left out, and whether the crystal can be so doped or so heated isn't calculated.", "The remaining notes are on the crystal's structure and ground state.", "The gap of a halide in r²SCAN+rVV10 is typically 25 to 35% too narrow, by our tests.", "With spin–orbit coupling a gap in r²SCAN+rVV10 is usually too narrow, so it needn't be nearer the real one than the gap without."], "caution": "Some of these results are doubtful; see the notes after them.", "structure": {"cell": {"a": 4.644, "c": 8.763}, "sites": [["Li", "2c", 0, 0.5, 0.0801], ["Re", "2c", 0, 0.5, 0.7219], ["O", "4e", 0.2, 0.7, 0.6023], ["F", "4e", 0.1885, 0.6885, 0.9047], ["F", "4e", 0.2195, 0.7195, 0.2402]], "relaxed_in": "r²SCAN+rVV10", "starting_structure": "a measured one from the Crystallography Open Database"}, "values": {"net_doping_per_cm3": [1e+18, 1e+19, 1e+20, 1e+21], "seebeck_coefficient_microvolt_per_K": {"300 K": [-829, -630, -432, -232], "600 K": [-862, -664, -465, -265], "900 K": [-875, -677, -478, -277]}, "seebeck_coefficient_with_scattering_by_density_of_states_microvolt_per_K": {"300 K": [-870, -671, -473, -274], "600 K": [-888, -689, -490, -288], "900 K": [-900, -702, -503, -302]}, "seebeck_coefficient_by_axis_microvolt_per_K": {"a": {"300 K": [-833, -634, -436, -236], "600 K": [-865, -667, -468, -267], "900 K": [-877, -679, -480, -279]}, "c": {"300 K": [-778, -580, -381, -178], "600 K": [-803, -605, -406, -203], "900 K": [-817, -619, -420, -218]}}, "conductivity_over_relaxation_time_1e18_per_ohm_m_s": {"300 K": [0.0015, 0.015, 0.15, 1.5], "600 K": [0.0014, 0.014, 0.14, 1.4], "900 K": [0.0012, 0.012, 0.12, 1.2]}, "conductivity_over_relaxation_time_by_axis_1e18_per_ohm_m_s": {"a": {"300 K": [0.0021, 0.021, 0.21, 2.1], "600 K": [0.002, 0.02, 0.2, 1.9], "900 K": [0.0018, 0.018, 0.18, 1.8]}, "c": {"300 K": [0.00033, 0.0033, 0.033, 0.29], "600 K": [0.00019, 0.0019, 0.019, 0.17], "900 K": [0.00013, 0.0013, 0.013, 0.12]}}, "fermi_level_above_the_conduction_band_bottom_eV": {"300 K": [-0.2, -0.14, -0.08, -0.02], "600 K": [-0.43, -0.31, -0.2, -0.07], "900 K": [-0.68, -0.5, -0.32, -0.13]}, "conductivity_mass_in_electron_masses": {"300 K": [18, 18, 18, 19], "600 K": [20, 20, 21, 21], "900 K": [23, 23, 23, 23]}, "seebeck_mass_in_electron_masses": {"300 K": [13, 13, 13, 13], "600 K": [8.7, 8.7, 8.7, 8.3], "900 K": [6.4, 6.4, 6.4, 6.1]}, "highest_power_factor_over_relaxation_time_1e10_W_per_m_K2_s": {"300 K": 8.0, "600 K": 9.5, "900 K": 9.4}, "doping_at_that_power_factor_per_cm3": {"300 K": 1e+21, "600 K": 1e+21, "900 K": 1e+21}, "seebeck_coefficient_at_that_power_factor_microvolt_per_K": {"300 K": -232, "600 K": -265, "900 K": -277}, "gap_of_these_bands_eV": 4.88}, "ground_state": {"method": "r²SCAN+rVV10", "program": "dft", "energy_above_hull_meV_per_atom": 0, "magnetic_order": "none"}, "notes_on_the_results": {"notes": ["The electrons are so heavy that they may hop rather than move in bands, which the calculation assumes.", "The bands are r²SCAN's, corrected by a fit to HSE06's own levels at 39 k-points. Near the edges the fit misses a point that is left out of it by about 1 meV, on average.", "The bands have a gap of 4.88 eV, against a gap of 3.66 eV in r²SCAN with spin–orbit coupling.", "Within 0.3 eV of their bottom, the conduction bands have minima at a point near k = (0.38, 0.32, 0.44) (4 valleys, in one spin–orbit branch), at a point near k = (0.5, 0.31, 0.5) (4 valleys, in one spin–orbit branch, 0.02 eV higher), at M (one valley, 0.05 eV higher) and at Γ (one valley, in one spin–orbit branch, 0.06 eV higher). Here k is in the reciprocal axes of the conventional cell. Valleys with a barrier of under 15 meV between them count as one. Where the coupling parts the spins, a valley that is named for a point may lie beside it. Where two bands cross, the interpolation can make the crossing look like a valley.", "The sums count the calculated bands' states within 1.2 eV of the band edges, with BoltzTraP2's limit on the Fermi function's argument (fd._FD_XMAX) set to 60. For the second set, our script finds the mean squared velocity at each energy in bins of 0.005 meV, on up to eight randomly shifted k-meshes.", "BoltzTraP2 interpolated the bands from 196 k-points that symmetry leaves distinct, and misses further points near the edges by about 1 meV. The crystal's lattice planes lie up to 8.8 Å apart, so each k-point near a band edge was put on a line of 12 across the zone, at right angles to those planes. As a check, the sums were repeated with lines of half as many, and with a Fourier series that is smoother from one line to the next, each time with other random shifts. That changes the given tables of Seebeck coefficients and conductivities by 2% or less, with a coefficient's size taken as at least 86 μV/K and at most 500.", "The highest power factor is sought among the dopings of 10¹⁷ to 10²¹ per cm³ that give the coefficient the carriers' own sign, and leave the Fermi level within 0.5 eV of the gap. At 300, 600 and 900 K it is still rising at one of those limits."]}, "run_times": {"this_property": ["r²SCAN single point, 2 runs (16 atoms): 7 s (75 k-points) and 13 s (192 k-points) on 4 vCPUs (AMD EPYC).", "r²SCAN single point with band energies, 2 runs (16 atoms, 75 k-points): 7 s (bands at 12 k-points) and 18 s (bands at 59 k-points) on 4 vCPUs (AMD EPYC).", "r²SCAN+SOC single point with band energies, 4 runs (16 atoms, 75 k-points): from 8 s (bands at 6 k-points) to 18 s (bands at 64 k-points) on 16 vCPUs (AMD EPYC), summing to 48 s.", "Gaussian-process model of a hybrid's correction to the bands, 3 runs: 1 to 2 s each on 4 vCPUs (AMD EPYC), summing to 5 s.", "HSE06+SOC single point with band energies, 2 runs (16 atoms, 18 k-points, light settings): 1.7 min (bands at 18 k-points) and 1.9 min (bands at 15 k-points) on 16 vCPUs (AMD EPYC).", "r²SCAN+SOC single point with band energies, 2 runs (16 atoms, 75 k-points, bands at 66 k-points): 53 to 56 s each on 16 vCPUs (Intel Xeon).", "BoltzTraP2, band interpolation and Boltzmann transport, 3 runs (16 atoms, 24 bands): from 20 s (104 irreducible k-points) to 46 s (196 irreducible k-points) on 4 vCPUs (AMD EPYC), summing to 89 s.", "BoltzTraP2, band interpolation and search for valleys (16 atoms, 24 bands, 70 irreducible k-points): 2 s on 4 vCPUs (AMD EPYC).", "Together these used 1.8 vCPU-hours."]}}